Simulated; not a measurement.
{"formula": "C3H12Ga2N2Se7", "space_group": "P2_1", "property": "Bader charges", "method": {"name": "r²SCAN+rVV10, with Bader's analysis of the density", "program": "our DFT code", "known_error": "In our tests on over 100 crystals, our DFT code's and VASP's mean charges of an element differed by 0.01 e in the median, and by about 0.3 e at most, in perchlorates, where our DFT code's match a calculation with all the electrons."}, "notes": ["Sites are numbered by element in the order of the structure's list, and are given only where an element's atoms differ by 0.05 e or more.", "A Bader charge is not an oxidation state: in a salt it's usually smaller, and in an alloy it also counts how the atoms share the space.", "Our own script averages the atoms' charges, and gives any maximum of the density on a bond between two like atoms of a non-metal or metalloid to those atoms.", "The remaining notes are on the crystal's structure and ground state.", "The gap in r²SCAN+rVV10 is typically 20 to 30% too narrow, by our tests."], "caution": "The crystal's structure or ground state is in some doubt; see the notes after the results.", "values": {"mean_charges_e": {"N": -1.13, "H": 0.26, "Ga": 1.06, "C": 0.19, "Se": -0.51}, "charges_of_unlike_sites_e": {"H1": 0.45, "H2": 0.46, "H3": 0.07, "H4": 0.07, "H5": 0.07, "H6": 0.04, "H7": 0.47, "H8": 0.06, "H9": 0.05, "H10": 0.46, "H11": 0.46, "H12": 0.47, "C1": 0.28, "C2": 0.0, "C3": 0.28, "Se1": -0.47, "Se2": -0.06, "Se3": -0.43, "Se4": -0.86, "Se5": -0.44, "Se6": -0.47, "Se7": -0.84}, "mean_basin_volumes_Å3": {"N": 12.8, "H": 4.7, "Ga": 14.0, "C": 8.0, "Se": 34.2}}, "structure": {"cell": {"a": 7.392, "b": 12.582, "c": 8.07, "beta": 91.67}, "sites": [["N", "2a", 0.013, 0, 0.3837], ["N", "2a", 0.3273, 0.718, 0.938], ["H", "2a", -0.0187, 0.072, 0.4352], ["H", "2a", 0.074, 0.4445, 0.5686], ["H", "2a", 0.021, 0.9202, 0.1581], ["H", "2a", 0.0461, 0.7072, 0.9133], ["H", "2a", 0.129, 0.046, 0.1621], ["H", "2a", 0.1721, 0.5314, 0.003], ["H", "2a", 0.1434, 0.9807, 0.4268], ["H", "2a", 0.1637, 0.6986, 0.725], ["H", "2a", 0.2813, 0.5179, 0.8129], ["H", "2a", 0.3294, 0.7001, 0.0638], ["H", "2a", 0.3305, 0.8, 0.9261], ["H", "2a", 0.4451, 0.6912, 0.8867], ["Ga", "2a", 0.3989, 0.4973, 0.3286], ["Ga", "2a", 0.4692, 0.2707, 0.5888], ["C", "2a", 0.0091, 0.0024, 0.1988], ["C", "2a", 0.1629, 0.5522, 0.8716], ["C", "2a", 0.1632, 0.6723, 0.8542], ["Se", "2a", 0.1529, 0.3741, 0.2803], ["Se", "2a", 0.1668, 0.0871, 0.7918], ["Se", "2a", 0.2662, 0.2638, 0.8188], ["Se", "2a", 0.2601, 0.6698, 0.3506], ["Se", "2a", 0.3173, 0.2149, 0.3336], ["Se", "2a", 0.4085, 0.9868, 0.9092], ["Se", "2a", 0.4522, 0.9551, 0.4145]], "relaxed_in": "r²SCAN+rVV10", "starting_structure": "a measured one from the Crystallography Open Database"}, "ground_state": {"method": "r²SCAN+rVV10", "program": "our DFT code", "energy_above_hull_meV_per_atom": 16, "magnetic_order": "none"}, "notes_on_the_results": {"notes": ["The remaining notes are on the crystal's structure and ground state.", "The crystal's relaxation moved far from the starting structure."]}, "run_times": {"this_property": ["Our DFT code, r²SCAN+rVV10 single point with Bader charges (52 atoms, 60 k-points): 70 s on 16 vCPUs (Intel Xeon)."]}}